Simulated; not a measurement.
{"formula": "Pa3Rh3Sb4", "space_group": "I-43d", "property": "point defect", "of": {"defect": "Te on Sb's site"}, "method": {"name": "HSE06 supercell at one k-point, with the atoms held where r²SCAN left them after a search in PBEsol, and corrected for its size", "program": "VASP 6.6.1, with our DFT code for the band gap and the permittivities, and pydefect 0.10.1 for the correction"}, "notes": ["Charges from +1 to −1 were calculated, in a supercell of 60 atoms whose images lie 9.6 Å apart. There, at one mean-value k-point, away from Γ, VASP relaxed ten defect structures with PBEsol, and then, with r²SCAN, the best at each charge that the defect held. A relaxation stops, often at its first step in the second functional, once it is predicted to gain under 4 meV more in the first or 8 meV in the second, and that gain is counted. One that runs out of steps may have up to 50 meV left. The size correction (after Kumagai and Oba) uses a static permittivity of 54.", "Only the nearest neighbours are listed, so longer bonds may be left out.", "The remaining notes are on the crystal's structure and ground state.", "Few compounds of Pa have been made, so a missing competing phase is likelier than usual."], "caution": "Some of these results are doubtful; see the notes after them.", "structure": {"cell": {"a": 9.608}, "sites": [["Pa", "12a", 0.375, 0, 0.25], ["Rh", "12b", 0.875, 0, 0.25], ["Sb", "16c", 0.0854, 0.0854, 0.0854]], "relaxed_in": "r²SCAN", "starting_structure": "a calculated one from the Alexandria database"}, "values": {"host_band_gap_eV": 0.91, "stable_charges": [1, 0], "further_charges_may_be_stable": true, "transition_levels": [{"charges": "+1/0", "above_valence_band_eV": 0.53, "below_conduction_band_eV": 0.38}]}, "ground_state": {"method": "r²SCAN", "program": "our DFT code", "energy_above_hull_meV_per_atom": 0, "magnetic_order": "none"}, "notes_on_the_results": {"notes": ["VASP then ran HSE06 on two of the defect's structures and on the perfect cell, with the atoms held. Those are the states that were stable in r²SCAN or might become so, and the hybrid hasn't tested any other charge. The valence-band top is the perfect cell's highest level, moved by r²SCAN's step from its k-point to the true top, and the gap of 0.9 eV is HSE06's by our DFT code. These values leave out spin–orbit coupling, which narrows the ground state's gap by 0.08 eV.", "As the Fermi level rises through the gap, the defect's charge goes from +1 to 0. (+1/0) lies 0.53 eV above the valence-band top and 0.38 eV below the conduction-band bottom. No negative state was found to be stable in the gap.", "Counting from the valence-band top, the study from r²SCAN's energies, in the same gap, has (+1/0) shallow, about 0.021 eV from the conduction-band bottom by a hydrogen-like model.", "At a charge of +1, it has 3 Rh at 2.69 Å, where Sb had 3 Rh at 2.69 Å. At a charge of 0, with one unpaired electron and 91% of the atoms' spin on one Pa, it has 3 Rh at 2.69 Å, where Sb had 3 Rh at 2.69 Å.", "At a charge of 0, HSE06 leaves a force of 0.7 eV/Å, net of any in the perfect cell, on an atom, so that state might gain up to some tenths of an eV by relaxing.", "Much of the conduction-band bottom lies on Pa, whose 5f levels r²SCAN misplaces, so the defect's levels are less sure than usual. At a charge of −1 the extra electrons spread widely from each of the search's usual starting structures that settled in PBEsol, whose conduction band lies too low. So four distorted starting structures were relaxed again at a k-point where that band lies 0.09 eV higher. None gave a settled structure with those electrons localised in the gap. A DX centre isn't ruled out.", "The remaining notes are on the crystal's structure and ground state.", "The ground state's band edges weren't searched for again with spin–orbit coupling, so its gap with that may be too wide.", "In r²SCAN, a gap as narrow as this crystal's is often half the real one, or less."], "on_the_method": {"known_error": "Twenty donors' levels were 0.13 eV from measured ones on average, but the eight deeper than 0.1 eV were 0.3 off and the worst 1.2."}}, "run_times": {"this_property": ["Our DFT code, r²SCAN single point (20 atoms, 3×3×3 k-mesh): 23 s on 4 vCPUs (Intel Xeon).", "Our DFT code, HSE06 single point with band energies (20 atoms, 32 k-points, bands at 3 k-points): 2.8 min on 16 vCPUs (AMD EPYC).", "Our DFT code, r²SCAN single point with band energies (20 atoms, 4×4×4 k-mesh, bands at 4 k-points): 54 s on 4 vCPUs (Intel Xeon).", "Our DFT code, r²SCAN DFPT Γ-point phonons, permittivity and Born charges with their ground state (20 atoms, 5×5×5 k-mesh, 8×8×8 k-mesh for the field's response in a reduced basis): 22 min on 32 vCPUs (Intel Xeon).", "pydefect, finite-size charge corrections, 10 runs: 2 to 3 s each on 4 vCPUs, summing to 21 s.", "Its runs, timed or not, include those on the perfect crystal, and the semilocal search for the defect's structures."]}}